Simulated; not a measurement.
{"property": "migration barrier of a dopant or an impurity", "host": "AlAs", "host_structure": "zinc-blende", "guest": "Ta", "defect": "interstitial Ta", "charge": 2, "unpaired_electrons": 3, "choice_of_charge": "A rough first look in r²SCAN tried the charges +4, +3, +2, +1 and 0. This one was taken as the lowest of those over part of the gap. It needn't be the stable one at a given Fermi level.", "definition": "The highest point of the lowest path that was found on which the guest can travel without end in at least one direction, counted from the defect's lowest form (a form is a relaxed local minimum), at a fixed charge and spin. As for diffusion in equilibrium, the path needn't pass through that form, though a guest that starts there has to get out of it first. The guest may take a host atom's site while that atom stays beside it (within 3.3 Å for the lowest form, unless the path has a lower one, and about 4.7 Å on the way, or 0.3 Å more in the larger cell). It leaves out the energy to form the defect, and any trapping at others.", "method": "Plane-wave PAW DFT in our DFT code, on the host's r²SCAN lattice, with the supercell fixed and all atoms free. Forms were relaxed from many starts and joined by climbing-image elastic bands, in r²SCAN at 420 eV, in 64 sites with 2×2×2 k-points. The search then went on from its low forms and hops in 216 sites with one mean-value k-point. In all it took 163 relaxations and 122 bands in r²SCAN. r²SCAN's barrier is from single points on the deciding structures, at 520 eV with 2×2×2 k-points. HSE06's adds to each of those the change from r²SCAN to HSE06 in the 64-site cell, where both relaxed the forms and the bands. HSE06 had no search of its own. The number of unpaired electrons was held, and a path on which it changes could be lower. A charged cell has a uniform background, and no correction, which would nearly cancel in a barrier. There is no zero-point, thermal, spin–orbit or added dispersion term.", "known_errors": "Against measured barriers of interstitials, r²SCAN missed 13 in covalent semiconductors, mostly silicon, by 0.11 eV on average (at worst 0.75 too low); 5 of H, Li and He in TiO₂, SnO₂ and In₂O₃ by 0.42 eV on average (at worst 1.15 too low); and 10 loosely measured ones, most in nitrides, by 0.43 eV on average (at worst 1.15 too low). HSE06 did about as well. None was of a halogen or in HfO₂, ZrO₂ or Al₂O₃, and a measured barrier can include trapping or be along a harder direction. The search can miss a lower form or path. A second one, with other random starts and twice the effort, moved 3 of 97 barriers by over 0.1 eV. VASP, on the same structures, came within 0.02 eV of 18 r²SCAN barriers of closed-shell defects in hosts with a gap, on average, and 0.11 at worst.", "doubts": ["Some of these results are doubtful; see the notes after them."], "migration_barrier_eV": {"r2SCAN": 2.45, "HSE06": 2.54}, "r2SCAN_barrier_is_for_travel": "in all three dimensions", "directions": {"about": "These are r²SCAN's as relaxed, and those by extent count from form A. Directions and planes are in the conventional cell, and stand for their equivalents, which together may span more dimensions than one path does. All but the lowest had a lighter search, and so are upper bounds.", "r2SCAN_barriers_by_extent_of_travel_eV": {"in all three dimensions": 2.44}}, "path": {"about": "Structures and energies here are r²SCAN's as relaxed, before the final single points, and energies count from form A. A letter stands for all of a form's copies by symmetry, and a hop may be taken either way. Up to five of the lowest forms are listed, with those on the path. Other atoms than those named may lie well off their sites.", "forms": {"A": {"r2SCAN_energy_eV": 0.0, "is": "Ta between the sites. Nearest to the guest are 4 Al at 2.68 Å and 6 As at 2.82 Å."}, "B": {"r2SCAN_energy_eV": 1.13, "is": "Ta between the sites. Nearest to the guest are 4 As at 2.56 to 2.62 Å, 3 Al at 2.80 to 2.81 Å and 3 Al at 3.12 Å."}, "C": {"r2SCAN_energy_eV": 1.82, "is": "Ta on a site of Al, with a displaced Al atom 2.7 Å from it. Nearest to the guest are 4 As at 2.54 to 2.56 Å and 1 Al at 2.66 Å."}, "D": {"r2SCAN_energy_eV": 1.9, "is": "Ta on a site of Al, with a displaced Al atom 2.7 Å from it. Nearest to the guest are 4 As at 2.54 to 2.61 Å and 1 Al at 2.69 Å."}}, "hops": [{"hop": 1, "between": ["B", "A"], "largest_moves": "Ta by 2.3 Å", "r2SCAN_energies_along_it_eV": [1.13, 1.34, 1.95, 2.44, 1.46, 0.34, 0.0], "is_the_highest": true, "its_moments_or_occupations_change_on_the_way": true}], "a_sequence_of_hops_that_repeats": [1, 1], "at_the_highest_saddle": "Nearest to the guest are 3 As at 2.46 to 2.61 Å and 3 Al at 2.66 to 2.70 Å."}, "other_spins_with_energies_over_this_lowest_form": [{"unpaired_electrons": 1, "lowest_form_eV": {"r2SCAN": 0.34, "HSE06": 0.38}, "top_of_its_path_eV": {"r2SCAN": 2.27, "HSE06": 2.34}}], "r2SCAN_as_relaxed_by_sites_in_the_supercell_eV": {"64": 2.48, "216": 2.44, "64, for the larger cell's form and saddle": 2.48}, "structures": {"about": "The cells are the host's r²SCAN ones. The atoms are those within 4.5 Å of the guest, in Å from it, as r²SCAN relaxed them. The saddle needn't lie beside the lowest form.", "space_group": "F-43m (216)", "conventional_cell_ang": [[5.678, 0.0, 0.0], [0.0, 5.678, 0.0], [0.0, 0.0, 5.678]], "supercell_ang": [[0.0, 0.0, 17.034], [17.034, 0.0, 0.0], [0.0, 17.034, 0.0]], "lowest_form": ["Ta 0.00 0.00 0.00", "Al 1.55 1.55 -1.55", "Al 1.55 -1.55 1.55", "Al -1.55 1.55 1.55", "Al -1.55 -1.55 -1.55", "As 0.00 2.82 0.00", "As 0.00 0.00 -2.82", "As 2.82 0.00 0.00", "As -2.82 0.00 0.00", "As 0.00 0.00 2.82", "As 0.00 -2.82 0.00"], "highest_saddle": ["Ta 0.00 0.00 0.00", "As 0.53 0.66 2.31", "As -2.38 0.65 -0.66", "As 0.61 -2.43 -0.72", "Al 2.33 -1.08 0.68", "Al -0.99 2.38 0.77", "Al -0.88 -0.98 -2.35", "Al 1.92 1.97 -2.03", "As 3.46 0.58 -0.68", "As 0.56 0.58 -3.54", "As 0.57 3.54 -0.69", "Al -0.92 -0.87 3.65", "As -2.27 -2.26 2.16", "Al -0.89 -3.75 0.78", "Al -3.75 -0.86 0.80"]}, "notes_on_the_results": {"doubts": ["If the spin changes on the way, to 1 unpaired electrons, the barrier in r²SCAN could be as low as 2.27 eV. The crossing between the spins wasn't calculated.", "If the spin changes on the way, to 1 unpaired electrons, the barrier in HSE06 could be as low as 2.34 eV. The crossing between the spins wasn't calculated."]}, "warnings_in_any_run_including_those_set_aside": {"cutoff_below_recommended": "The cutoff of 420 eV is below the recommended 500 eV.", "changed_orbitals": "An atom's p, d or f electrons moved to other orbitals or atoms between two SCF runs.", "neb_electronic_states": "The barrier may be based on energies from two different electronic states.", "neb_end_point": "The first end point has a residual force of 0.0671 eV/Å, so the barrier from this end point is underestimated.", "barrier_in_doubt": "The barrier may be inaccurate.", "lost_moment": "At image 3: An atom or the cell lost its initial magnetic moment."}, "run_times": ["a first look at one charge, with several r²SCAN relaxations side by side, in our DFT code (65 atoms): 1,626 s on 16 vCPUs (AMD EPYC).", "a stretch of the search, which is many r²SCAN relaxations and elastic bands, in our DFT code, 22 runs (65 atoms): 933 to 7,625 s each on 16 vCPUs (AMD EPYC).", "r²SCAN single point, in our DFT code, 6 runs (65 atoms): 41 to 148 s each on 16 vCPUs (AMD EPYC).", "a stretch of the search, which is many r²SCAN relaxations and elastic bands, in our DFT code, 8 runs (217 atoms): 1,879 to 7,952 s each on 32 vCPUs (AMD EPYC, Intel Xeon).", "r²SCAN single point, at the higher cutoff and on the finer mesh, in our DFT code, 4 runs (217 atoms): 495 to 2,422 s each on 16 vCPUs (Intel Xeon).", "r²SCAN single point, at the higher cutoff and on the finer mesh, in our DFT code, 2 runs (217 atoms): 603 to 646 s each on 32 vCPUs (Intel Xeon).", "relaxations in r²SCAN and then in HSE06, in our DFT code, 2 runs (65 atoms): 612 to 1,277 s each on 16 vCPUs (Intel Xeon).", "elastic bands in r²SCAN and then in HSE06, with their ends' relaxations, in our DFT code, 3 runs (65 atoms): 1,460 to 4,181 s each on 32 vCPUs (AMD EPYC, Intel Xeon).", "HSE06 single point, in our DFT code, 2 runs (65 atoms): 337 to 420 s each on 16 vCPUs (AMD EPYC)."]}